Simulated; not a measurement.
{"material": "amorphous SiO₂/largely crystalline HfO₂ with an oxide layer of 75% Y and 25% Ta", "family": "dipole layers between amorphous silica and largely crystalline hafnia", "design": {"dopant": "Y", "codopant": "Ta", "share": 25}, "added_cations_1e14_per_cm2": {"Ta": 1.81, "Y": 5.44}, "method": "Learned potentials made this structure. NEP89 quenched the two films, and PET-MAD relaxed them, and then, with every mass set to 25 u, melted the middle of the stack at 5000 K, held it at 3200 K for 4.5 ps, cooled it to 1400 K in 9 ps and then to 100 K, and relaxed it. r²SCAN at 500 eV (PAW, Γ point, dipole correction) then relaxed it for up to 12 steps, towards 0.12 eV/Å. Atoms tagged 0 stayed where the potentials put them, and those tagged 2 moved as one body. The undoped stacks' and crystalline oxides' values were calculated beforehand in the DFT code, with the same PAW files. A threshold shift is the vacuum step of a blank, which is the same stack with a layer of HfO₂, less this stack's.", "check_against_measurements": "This method missed its check: for six elements, differences between mean shifts were 0.32 V off, where 0.25 was allowed and predicting no change gives 0.44. That supports a large change's direction, and not its size. The other quantities are unchecked. Measured with Y alone, in other stacks: −0.14 V for 0.1 nm of its oxide, and −0.22 V for 0.7 nm (Zheng et al., IEEE Transactions on Electron Devices, 2022).", "limits": "There is no silicon channel, gate metal or fixed charge, and the layer was put at the interface by hand. The potentials have no explicit long-range electrostatics. PET-MAD's energies favour large dipoles more than r²SCAN's do, so it probably exaggerates differences between layers. The slab's free faces can set its gap. The melt's height is fixed by an assumed volume for each oxide, which the added thickness mostly repeats.", "note": "This is one small glass. Its step scatters from glass to glass by 0.6 to 1.2 V, depending on the layer, so only the mean of many is a prediction. A state's shares are as the DFT code divides it among the atoms, and another division would give other shares.", "zero_of_the_shifts": "The blank only adds HfO₂ to HfO₂, which should shift nothing, yet its vacuum step lies 0.26 ± 0.05 V from that of the stack with no layer, for an unknown cause. So the zero of these shifts is unsure by about that much, and those from the blank were mostly more negative than the measured ones. This layer's mean shift is negative from the blank and positive from the stack with no layer, so the calculation doesn't show which way it moves a threshold.", "threshold_shift_of_all_cells_V": {"mean": -0.205, "standard_error": 0.072, "cells": 128, "mean_from_the_stack_with_no_layer": 0.06}, "r2SCAN": {"vacuum_step_hafnia_less_silica_eV": -2.46, "slab_gap_eV": 3.601, "highest_filled_state_shares": {"O": 0.95, "Si": 0.03, "Hf": 0.01, "Y": 0.01, "Ta": 0.0}, "lowest_empty_state_shares": {"O": 0.37, "Si": 0.0, "Hf": 0.19, "Y": 0.01, "Ta": 0.43}, "threshold_shift_V": 0.959, "largest_force_left_eV_per_angstrom": 0.132, "dopants": {"Ta": {"effective_coordination_number": 5.52, "oxygen_bond_angstrom": 1.977, "share_of_its_oxygens_on_Si": 0.17, "share_of_its_oxygens_on_Hf": 0.58}, "Y": {"effective_coordination_number": 5.1, "oxygen_bond_angstrom": 2.235, "share_of_its_oxygens_on_Si": 0.36, "share_of_its_oxygens_on_Hf": 0.6}}, "Si_O_Si_bridges": 43, "oxygens_on_one_Si": 10, "O_O_bonds": 0}, "structure_from_the_learned_potentials": {"cell_angstrom": [10.5, 10.5, 29.0], "elements": "O Si O O O O Si O O O Si O O O Si O O Si O Si O Si O O O Si O Si Si O Si Si O O O O Si O O O O O Si O O O O O Si Si Si Si O O O O O O O O Si O O Si Si Si O O Si O Si O O Hf O Hf Hf Hf Hf O Hf O Hf Hf O O Hf O Hf O Hf O Hf O O Hf O O O Hf O Hf O O O O O O O O O O Hf O O O O O O O O O O O Hf Hf Hf O Hf O O Hf O O O O Hf O Hf O Hf O O O Y O O O O Y O O Y O O O Ta O O O Y Y O O Ta Y", "tags": "0101000010011010010001010111010000100011110111101101010110111110100100111122112212211212121122221111122122211221212221111222122111121211122221211111111111111111111111", "positions_angstrom": [[2.121, 7.28, 5.081], [6.496, 9.322, 9.642], [10.264, 1.556, 7.816], [4.277, 1.471, 16.899], [2.691, 8.242, 7.571], [8.355, 8.876, 6.636], [4.831, 10.38, 5.965], [0.05, 10.174, 5.856], [6.067, 1.417, 11.767], [6.27, 8.581, 8.204], [0.687, 0.964, 6.593], [3.577, 9.222, 12.755], [1.484, 2.434, 9.705], [10.127, 7.461, 5.452], [0.816, 7.184, 11.216], [0.096, 8.623, 7.868], [5.405, 4.219, 6.231], [5.061, 4.428, 9.647], [1.073, 3.748, 7.421], [0.381, 2.865, 8.576], [3.674, 9.359, 5.387], [9.146, 3.297, 10.769], [3.021, 3.514, 5.558], [8.02, 9.039, 10.138], [0.8, 4.905, 5.097], [3.152, 5.512, 11.372], [3.813, 6.969, 11.334], [6.39, 1.504, 13.344], [0.868, 6.426, 5.665], [5.771, 2.964, 9.535], [1.425, 3.586, 5.846], [3.498, 0.993, 8.188], [4.831, 1.484, 5.491], [4.603, 10.494, 7.558], [6.4, 0.419, 9.393], [6.742, 6.724, 6.474], [9.913, 8.779, 6.406], [4.023, 2.496, 7.79], [3.43, 0.839, 9.78], [3.142, 2.374, 11.965], [7.915, 1.823, 13.76], [8.269, 4.512, 11.328], [6.857, 8.356, 6.718], [3.468, 4.614, 10.042], [1.52, 5.714, 11.6], [9.772, 3.74, 9.326], [5.678, 4.898, 11.049], [1.055, 6.288, 7.284], [3.798, 3.227, 13.21], [7.027, 5.409, 11.722], [1.317, 7.613, 8.174], [8.404, 7.936, 11.263], [0.813, 2.128, 5.443], [7.202, 6.866, 11.112], [2.126, 0.716, 7.335], [5.423, 7.639, 13.408], [1.482, 0.419, 11.508], [6.137, 9.443, 5.722], [8.156, 2.072, 10.394], [1.515, 7.503, 9.772], [4.61, 8.194, 12.032], [10.266, 2.959, 11.835], [3.613, 4.766, 12.737], [5.452, 5.758, 6.845], [6.591, 1.747, 10.268], [3.242, 7.932, 6.053], [4.287, 6.706, 6.238], [5.452, 8.905, 10.832], [4.372, 2.923, 6.247], [5.309, 5.519, 8.451], [2.331, 1.546, 10.771], [6.792, 5.368, 13.299], [3.956, 2.226, 19.65], [9.261, 5.079, 15.872], [2.498, 3.494, 21.898], [4.248, 4.908, 22.383], [2.516, 3.714, 19.773], [9.611, 3.585, 19.669], [4.248, 10.155, 22.397], [6.003, 6.02, 22.103], [6.055, 8.526, 19.84], [9.497, 3.49, 21.902], [0.748, 4.905, 22.383], [2.533, 8.618, 19.594], [0.346, 1.081, 16.739], [2.498, 0.768, 22.101], [9.33, 8.488, 19.861], [4.247, 8.781, 23.869], [9.482, 1.28, 14.992], [7.744, 3.532, 23.856], [7.75, 0.48, 18.244], [7.33, 4.613, 15.798], [9.499, 2.239, 23.485], [2.497, 8.742, 21.913], [4.245, 3.536, 23.854], [0.749, 10.153, 22.397], [7.956, 1.184, 16.461], [4.85, 5.096, 15.545], [0.764, 9.885, 20.248], [0.853, 6.11, 18.173], [2.835, 3.182, 14.505], [7.75, 4.906, 22.387], [0.748, 6.34, 23.914], [7.686, 7.426, 19.551], [4.249, 1.097, 23.914], [5.995, 3.495, 21.9], [5.996, 8.743, 21.914], [0.757, 4.793, 20.235], [9.134, 1.714, 19.104], [0.749, 1.095, 23.915], [0.751, 3.534, 23.854], [0.556, 7.442, 19.662], [2.499, 7.486, 23.493], [7.749, 4.296, 20.165], [7.754, 6.339, 23.917], [9.498, 0.762, 22.106], [6.0, 0.768, 22.103], [9.984, 3.272, 15.303], [5.533, 4.353, 17.992], [0.867, 1.504, 14.001], [9.793, 4.612, 17.972], [9.5, 6.018, 22.099], [9.496, 8.739, 21.912], [4.248, 6.341, 23.913], [5.879, 3.579, 19.738], [7.747, 10.153, 22.399], [5.999, 2.243, 23.484], [0.945, 8.153, 12.534], [0.444, 0.648, 18.642], [5.904, 9.851, 18.219], [4.266, 9.946, 20.244], [2.499, 2.244, 23.483], [5.282, 7.553, 16.106], [2.497, 6.02, 22.098], [2.398, 7.479, 17.928], [4.251, 4.726, 20.308], [1.473, 10.06, 13.276], [7.749, 1.094, 23.919], [9.5, 7.486, 23.493], [0.749, 8.781, 23.869], [6.0, 7.489, 23.494], [2.636, 10.149, 14.959], [7.744, 8.78, 23.87], [1.042, 2.377, 19.42], [0.719, 3.812, 13.457], [9.751, 7.09, 10.873], [2.423, 4.771, 18.047], [7.96, 6.947, 15.375], [10.13, 5.594, 14.118], [4.609, 9.246, 14.785], [6.256, 1.772, 18.87], [10.218, 9.889, 14.461], [4.241, 6.153, 17.54], [9.409, 9.699, 18.26], [5.301, 2.79, 13.746], [7.714, 9.938, 20.28], [4.436, 0.706, 18.619], [5.839, 0.339, 14.279], [10.461, 6.669, 16.542], [8.478, 8.474, 12.744], [9.698, 7.786, 14.298], [5.814, 3.192, 16.101], [2.581, 10.392, 18.378], [4.403, 7.499, 19.458], [6.241, 6.277, 14.879], [2.228, 1.532, 15.795]]}, "structure_after_r2SCAN": {"cell_angstrom": [10.5, 10.5, 29.0], "elements": "O Si O O O O Si O O O Si O O O Si O O Si O Si O Si O O O Si O Si Si O Si Si O O O O Si O O O O O Si O O O O O Si Si Si Si O O O O O O O O Si O O Si Si Si O O Si O Si O O Hf O Hf Hf Hf Hf O Hf O Hf Hf O O Hf O Hf O Hf O Hf O O Hf O O O Hf O Hf O O O O O O O O O O Hf O O O O O O O O O O O Hf Hf Hf O Hf O O Hf O O O O Hf O Hf O Hf O O O Y O O O O Y O O Y O O O Ta O O O Y Y O O Ta Y", "tags": "0101000010011010010001010111010000100011110111101101010110111110100100111122112212211212121122221111122122211221212221111222122111121211122221211111111111111111111111", "positions_angstrom": [[2.121, 7.28, 5.081], [6.411, 9.422, 9.583], [10.264, 1.556, 7.816], [4.178, 1.714, 16.823], [2.691, 8.242, 7.571], [8.355, 8.876, 6.636], [4.831, 10.38, 5.965], [0.05, 10.174, 5.856], [6.03, 1.275, 11.725], [6.27, 8.581, 8.204], [0.687, 0.964, 6.593], [3.511, 9.44, 12.654], [1.49, 2.51, 9.716], [10.127, 7.461, 5.452], [0.72, 7.319, 11.173], [0.096, 8.623, 7.868], [5.405, 4.219, 6.231], [4.957, 4.518, 9.681], [1.073, 3.748, 7.421], [0.381, 2.865, 8.576], [3.674, 9.359, 5.387], [9.028, 3.368, 10.698], [3.021, 3.514, 5.558], [7.92, 9.256, 10.166], [0.8, 4.905, 5.097], [2.973, 5.608, 11.345], [3.642, 7.055, 11.451], [6.358, 1.722, 13.236], [0.868, 6.426, 5.665], [5.632, 3.04, 9.678], [1.425, 3.586, 5.846], [3.498, 0.993, 8.188], [4.831, 1.484, 5.491], [4.603, 10.494, 7.558], [6.295, 0.511, 9.293], [6.742, 6.724, 6.474], [9.913, 8.779, 6.406], [4.023, 2.496, 7.79], [3.404, 0.826, 9.774], [3.151, 2.32, 11.94], [7.91, 1.912, 13.577], [8.093, 4.583, 11.156], [6.857, 8.356, 6.718], [3.351, 4.739, 10.017], [1.337, 5.814, 11.547], [9.742, 3.746, 9.285], [5.501, 5.08, 11.093], [1.055, 6.288, 7.284], [3.816, 3.265, 13.084], [6.94, 5.574, 11.59], [1.317, 7.613, 8.174], [8.297, 8.066, 11.186], [0.813, 2.128, 5.443], [7.151, 6.969, 10.855], [2.126, 0.716, 7.335], [5.361, 7.881, 13.318], [1.36, 0.478, 11.413], [6.137, 9.443, 5.722], [8.06, 2.124, 10.351], [1.516, 7.573, 9.774], [4.488, 8.343, 11.954], [10.11, 3.101, 11.828], [3.222, 4.735, 12.706], [5.452, 5.758, 6.845], [6.5, 1.776, 10.249], [3.242, 7.932, 6.053], [4.287, 6.706, 6.238], [5.312, 8.958, 10.708], [4.372, 2.923, 6.247], [5.309, 5.519, 8.451], [2.306, 1.554, 10.73], [6.834, 5.706, 13.175], [3.811, 2.53, 19.527], [9.072, 5.222, 15.703], [2.331, 3.768, 21.72], [4.081, 5.182, 22.206], [2.361, 4.004, 19.595], [9.45, 3.864, 19.496], [4.081, 10.43, 22.22], [5.835, 6.294, 21.926], [5.9, 8.791, 19.664], [9.33, 3.765, 21.724], [0.581, 5.18, 22.206], [2.364, 8.898, 19.388], [0.246, 1.278, 16.606], [2.331, 1.042, 21.924], [9.165, 8.749, 19.692], [4.08, 9.056, 23.691], [9.446, 1.458, 14.841], [7.577, 3.807, 23.679], [7.604, 0.737, 18.074], [7.114, 4.76, 15.596], [9.332, 2.514, 23.308], [2.33, 9.016, 21.736], [4.077, 3.81, 23.677], [0.582, 10.428, 22.22], [7.95, 1.259, 16.278], [4.656, 5.469, 15.326], [0.604, 10.149, 20.088], [0.708, 6.359, 17.967], [3.268, 3.091, 14.59], [7.583, 5.18, 22.209], [0.581, 6.614, 23.737], [7.523, 7.69, 19.369], [4.082, 1.371, 23.736], [5.828, 3.77, 21.722], [5.829, 9.018, 21.736], [0.598, 5.082, 20.056], [8.974, 2.003, 18.922], [0.582, 1.37, 23.738], [0.584, 3.809, 23.677], [0.378, 7.712, 19.44], [2.331, 7.761, 23.315], [7.584, 4.582, 19.984], [7.587, 6.614, 23.74], [9.331, 1.037, 21.928], [5.833, 1.043, 21.926], [9.886, 3.455, 15.139], [5.294, 4.575, 17.778], [0.948, 1.698, 13.929], [9.618, 4.871, 17.797], [9.332, 6.292, 21.922], [9.329, 9.014, 21.735], [4.081, 6.615, 23.735], [5.711, 3.876, 19.533], [7.58, 10.428, 22.222], [5.832, 2.518, 23.307], [0.877, 8.264, 12.5], [0.27, 0.933, 18.508], [5.764, 10.122, 18.067], [4.113, 10.211, 20.095], [2.332, 2.519, 23.305], [5.259, 7.845, 15.999], [2.33, 6.294, 21.921], [2.242, 7.755, 17.738], [4.088, 5.03, 20.133], [1.43, 10.19, 13.203], [7.582, 1.369, 23.741], [9.333, 7.76, 23.315], [0.581, 9.056, 23.691], [5.833, 7.763, 23.317], [2.561, 10.166, 14.932], [7.576, 9.054, 23.693], [0.881, 2.672, 19.257], [0.644, 4.048, 13.314], [9.675, 7.292, 10.779], [2.278, 5.035, 17.86], [7.886, 7.116, 15.374], [9.952, 5.746, 13.952], [4.601, 9.525, 14.677], [6.125, 2.027, 18.787], [10.155, 10.075, 14.292], [4.096, 6.455, 17.348], [9.258, 9.968, 18.123], [5.449, 3.17, 13.312], [7.554, 10.198, 20.116], [4.335, 0.997, 18.533], [5.616, 0.864, 14.377], [10.387, 6.838, 16.297], [8.295, 8.481, 12.71], [9.633, 7.943, 14.231], [5.378, 3.46, 15.779], [2.445, 10.676, 18.232], [4.239, 7.788, 19.28], [6.181, 6.532, 14.754], [2.193, 1.561, 15.742]]}, "run_times": ["melt and quench of 2 cells with the learned potential PET-MAD, 64 runs (166 atoms): 3,038 to 5,411 s each on 4 vCPUs (AMD EPYC).", "r²SCAN relaxation, 128 runs (166 atoms): 117 to 782 s each on 16 vCPUs (AMD EPYC, Intel Xeon).", "HSE06 single point, 4 runs (166 atoms): 373 to 841 s each on 16 vCPUs (AMD EPYC, Intel Xeon)."]}